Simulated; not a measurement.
{"material": "amorphous Sn₀.₆Si₀.₄O₂ on 4H-SiC", "family": "amorphous insulators on GaN and silicon carbide", "design": {"channel": "4H-SiC", "host": "Sn", "guest": "Si", "share": 0.4, "nitrogen": 0}, "what": "one periodic stack of amorphous Sn₀.₆Si₀.₄O₂ and 4H-SiC(0001), with two interfaces", "formula": "Sn21C120H24O82Si134", "method": "Quenched from the melt with the learned potential PET-MAD, and partly relaxed in r²SCAN with the channel's inner planes held. The barriers use this stack's line-up, HSE06 edges for the channel, and dielectric-dependent PBE0 edges for the vibrating glass. The channel is two mirrored halves, whose backs are capped with hydrogen and face each other across a gap.", "check_against_measurements": {"summary": "Barriers for holes were compared with 18 photoemission values from three groups, mostly of simple oxides on GaN. A change of insulator within one group's values was 0.63 eV off, against 1.03 eV for predicting no change, but among the metal oxides alone it was hardly better than predicting no change. Barriers for electrons failed the same check (1.6 eV off, no better than no change), and oxynitrides, the interface's own dipole and the other properties are unchecked.", "properties": {"barrier for holes": {"bar": "missed, with an error in a change of 0.63 eV, where 0.5 was allowed and predicting no change gives 1.03", "least_change_taken_as_resolved": "0.65 eV"}}, "failed": {"barrier for electrons": "an error in a change of 1.63 eV, against a bar of 0.50 and 1.60 for predicting no change"}}, "known_limit": "Against 12 measured cases on GaN and SiC, ten of this method's conduction edges were within about 0.8 eV, as often high as low. MgO's was about 3 eV too low, and that of an oxide of Al and Ti 1.5 eV too high. So a change in the barrier for electrons between insulators was no better than predicting none.", "caveats": ["By our own rule, a cell is partly crystallised if its cations' strongest Bragg peak is over half a perfect crystal's. Glassy ones have 0.15 to 0.4 of it, and some lie between.", "The hybrid's gaps of these glasses can miss those of real films by about 2 eV either way. Silica's is 9.9 eV against a measured 8.9 (Afanas'ev and Stesmans, 2000), and MgO's barriers on GaN are 2.3 eV for holes and 0.1 for electrons, against a measured 1.2 and 2.8 (Supardan and colleagues, 2019)."], "quench_ps": 13.8, "partly_crystallised": false, "strongest_bragg_peak_of_the_cations": 0.255, "barriers_ev": {"electrons": -1.404, "holes": 3.052}, "r2scan_gap_at_one_k_point_ev": 0.874, "largest_force_left_ev_angstrom": 0.05, "structure_from_learned_potential": {"lattice_angstrom": [[9.228, 5.328, 0.0], [-9.228, 5.328, 0.0], [0.0, 0.0, 45.368]], "sites_fractional": [["Si", 0.0005, 0.5029, 0.6014], ["Si", 0.1635, 0.8367, 0.6052], ["Si", 0.9958, 0.0072, 0.6047], ["Si", 0.164, 0.3404, 0.6029], ["Si", 0.3301, 0.6685, 0.6039], ["Si", 0.3289, 0.1722, 0.6051], ["Si", 0.4965, 0.5018, 0.6038], ["Si", 0.6664, 0.836, 0.6049], ["Si", 0.4972, 0.0074, 0.6058], ["Si", 0.6659, 0.3365, 0.6041], ["Si", 0.8302, 0.6623, 0.6062], ["Si", 0.8297, 0.1676, 0.6042], ["C", 0.1665, 0.673, 0.5894], ["C", 0.3295, 0.0038, 0.5913], ["C", 0.1634, 0.1716, 0.5904], ["C", 0.331, 0.5032, 0.5893], ["C", 0.4976, 0.8374, 0.5919], ["C", 0.4978, 0.3348, 0.5904], ["C", 0.6662, 0.6678, 0.5911], ["C", 0.8306, 0.0019, 0.5897], ["C", 0.6638, 0.1689, 0.5905], ["C", 0.8326, 0.5013, 0.5895], ["C", 0.9956, 0.8359, 0.5924], ["C", 0.9969, 0.3339, 0.5891], ["Si", 0.1671, 0.6685, 0.5483], ["Si", 0.3327, 0.0006, 0.5493], ["Si", 0.166, 0.1676, 0.5487], ["Si", 0.3329, 0.5004, 0.5482], ["Si", 0.4996, 0.8343, 0.5494], ["Si", 0.4995, 0.3333, 0.5489], ["Si", 0.6671, 0.667, 0.5492], ["Si", 0.8329, 0.0001, 0.5486], ["Si", 0.6659, 0.1668, 0.5489], ["Si", 0.8328, 0.5002, 0.5484], ["Si", 0.9987, 0.8335, 0.5496], ["Si", 0.9993, 0.3328, 0.5481], ["C", 0.1667, 0.5, 0.5348], ["C", 0.3333, 0.8333, 0.5348], ["C", 0.1667, 1.0, 0.5348], ["C", 0.3333, 0.3333, 0.5348], ["C", 0.5, 0.6667, 0.5348], ["C", 0.5, 0.1667, 0.5348], ["C", 0.6667, 0.5, 0.5348], ["C", 0.8333, 0.8333, 0.5348], ["C", 0.6667, 1.0, 0.5348], ["C", 0.8333, 0.3333, 0.5348], ["C", 0.0, 0.6667, 0.5348], ["C", 0.0, 0.1667, 0.5348], ["Si", 0.1667, 0.5, 0.4931], ["Si", 0.3333, 0.8333, 0.4931], ["Si", 0.1667, 1.0, 0.4931], ["Si", 0.3333, 0.3333, 0.4931], ["Si", 0.5, 0.6667, 0.4931], ["Si", 0.5, 0.1667, 0.4931], ["Si", 0.6667, 0.5, 0.4931], ["Si", 0.8333, 0.8333, 0.4931], ["Si", 0.6667, 1.0, 0.4931], ["Si", 0.8333, 0.3333, 0.4931], ["Si", 0.0, 0.6667, 0.4931], ["Si", 0.0, 0.1667, 0.4931], ["C", 0.1667, 0.6667, 0.4791], ["C", 0.3333, 0.0, 0.4791], ["C", 0.1667, 0.1667, 0.4791], ["C", 0.3333, 0.5, 0.4791], ["C", 0.5, 0.8333, 0.4791], ["C", 0.5, 0.3333, 0.4791], ["C", 0.6667, 0.6667, 0.4791], ["C", 0.8333, 0.0, 0.4791], ["C", 0.6667, 0.1667, 0.4791], ["C", 0.8333, 0.5, 0.4791], ["C", 0.0, 0.8333, 0.4791], ["C", 0.0, 0.3333, 0.4791], ["Si", 0.1667, 0.6667, 0.4375], ["Si", 0.3333, 0.0, 0.4375], ["Si", 0.1667, 0.1667, 0.4375], ["Si", 0.3333, 0.5, 0.4375], ["Si", 0.5, 0.8333, 0.4375], ["Si", 0.5, 0.3333, 0.4375], ["Si", 0.6667, 0.6667, 0.4375], ["Si", 0.8333, 0.0, 0.4375], ["Si", 0.6667, 0.1667, 0.4375], ["Si", 0.8333, 0.5, 0.4375], ["Si", 0.0, 0.8333, 0.4375], ["Si", 0.0, 0.3333, 0.4375], ["C", 1.0, 0.5, 0.4238], ["C", 0.1667, 0.8333, 0.4238], ["C", 0.0, 0.0, 0.4238], ["C", 0.1667, 0.3333, 0.4238], ["C", 0.3333, 0.6667, 0.4238], ["C", 0.3333, 0.1667, 0.4238], ["C", 0.5, 0.5, 0.4238], ["C", 0.6667, 0.8333, 0.4238], ["C", 0.5, 1.0, 0.4238], ["C", 0.6667, 0.3333, 0.4238], ["C", 0.8333, 0.6667, 0.4238], ["C", 0.8333, 0.1667, 0.4238], ["Si", 1.0, 0.5, 0.3821], ["Si", 0.1667, 0.8333, 0.3821], ["Si", 0.0, 0.0, 0.3821], ["Si", 0.1667, 0.3333, 0.3821], ["Si", 0.3333, 0.6667, 0.3821], ["Si", 0.3333, 0.1667, 0.3821], ["Si", 0.5, 0.5, 0.3821], ["Si", 0.6667, 0.8333, 0.3821], ["Si", 0.5, 1.0, 0.3821], ["Si", 0.6667, 0.3333, 0.3821], ["Si", 0.8333, 0.6667, 0.3821], ["Si", 0.8333, 0.1667, 0.3821], ["C", 0.1667, 0.6667, 0.3682], ["C", 0.3333, 0.0, 0.3682], ["C", 0.1667, 0.1667, 0.3682], ["C", 0.3333, 0.5, 0.3682], ["C", 0.5, 0.8333, 0.3682], ["C", 0.5, 0.3333, 0.3682], ["C", 0.6667, 0.6667, 0.3682], ["C", 0.8333, 0.0, 0.3682], ["C", 0.6667, 0.1667, 0.3682], ["C", 0.8333, 0.5, 0.3682], ["C", 0.0, 0.8333, 0.3682], ["C", 0.0, 0.3333, 0.3682], ["H", 0.1667, 0.6667, 0.3446], ["H", 0.3333, 0.0, 0.3446], ["H", 0.1667, 0.1667, 0.3446], ["H", 0.3333, 0.5, 0.3446], ["H", 0.5, 0.8333, 0.3446], ["H", 0.5, 0.3333, 0.3446], ["H", 0.6667, 0.6667, 0.3446], ["H", 0.8333, 0.0, 0.3446], ["H", 0.6667, 0.1667, 0.3446], ["H", 0.8333, 0.5, 0.3446], ["H", 0.0, 0.8333, 0.3446], ["H", 0.0, 0.3333, 0.3446], ["Si", 0.9975, 0.4974, 0.9989], ["Si", 0.1645, 0.8348, 0.9998], ["Si", 0.0077, 0.0072, 0.0013], ["Si", 0.1682, 0.334, 0.0001], ["Si", 0.3375, 0.6731, 0.9993], ["Si", 0.3349, 0.1678, 0.001], ["Si", 0.4989, 0.5014, 0.9988], ["Si", 0.6718, 0.8355, 0.0016], ["Si", 0.5001, 0.9989, 0.9998], ["Si", 0.6672, 0.3383, 0.9992], ["Si", 0.8358, 0.6713, 0.0014], ["Si", 0.8363, 0.1669, 0.999], ["C", 0.1659, 0.6663, 0.0126], ["C", 0.3342, 0.9996, 0.014], ["C", 0.1704, 0.1712, 0.0153], ["C", 0.3339, 0.5035, 0.0129], ["C", 0.5032, 0.8355, 0.0146], ["C", 0.5015, 0.3367, 0.0138], ["C", 0.6659, 0.6654, 0.0142], ["C", 0.8381, 0.0044, 0.0142], ["C", 0.6686, 0.1691, 0.0121], ["C", 0.8348, 0.5025, 0.0139], ["C", 0.0008, 0.8375, 0.0148], ["C", 0.0003, 0.3334, 0.0133], ["Si", 0.1664, 0.6663, 0.0548], ["Si", 0.3335, 0.9997, 0.0553], ["Si", 0.1672, 0.1675, 0.056], ["Si", 0.3336, 0.5007, 0.0549], ["Si", 0.5001, 0.8335, 0.0556], ["Si", 0.5005, 0.3344, 0.0552], ["Si", 0.666, 0.6657, 0.0556], ["Si", 0.8344, 0.0013, 0.0556], ["Si", 0.667, 0.1671, 0.0547], ["Si", 0.8336, 0.5003, 0.0553], ["Si", 0.0002, 0.8342, 0.0559], ["Si", 0.9998, 0.3332, 0.0551], ["C", 0.1667, 0.5, 0.0693], ["C", 0.3333, 0.8333, 0.0693], ["C", 0.1667, 1.0, 0.0693], ["C", 0.3333, 0.3333, 0.0693], ["C", 0.5, 0.6667, 0.0693], ["C", 0.5, 0.1667, 0.0693], ["C", 0.6667, 0.5, 0.0693], ["C", 0.8333, 0.8333, 0.0693], ["C", 0.6667, 1.0, 0.0693], ["C", 0.8333, 0.3333, 0.0693], ["C", 0.0, 0.6667, 0.0693], ["C", 0.0, 0.1667, 0.0693], ["Si", 0.1667, 0.5, 0.111], ["Si", 0.3333, 0.8333, 0.111], ["Si", 0.1667, 1.0, 0.111], ["Si", 0.3333, 0.3333, 0.111], ["Si", 0.5, 0.6667, 0.111], ["Si", 0.5, 0.1667, 0.111], ["Si", 0.6667, 0.5, 0.111], ["Si", 0.8333, 0.8333, 0.111], ["Si", 0.6667, 1.0, 0.111], ["Si", 0.8333, 0.3333, 0.111], ["Si", 0.0, 0.6667, 0.111], ["Si", 0.0, 0.1667, 0.111], ["C", 0.1667, 0.6667, 0.1249], ["C", 0.3333, 0.0, 0.1249], ["C", 0.1667, 0.1667, 0.1249], ["C", 0.3333, 0.5, 0.1249], ["C", 0.5, 0.8333, 0.1249], ["C", 0.5, 0.3333, 0.1249], ["C", 0.6667, 0.6667, 0.1249], ["C", 0.8333, 0.0, 0.1249], ["C", 0.6667, 0.1667, 0.1249], ["C", 0.8333, 0.5, 0.1249], ["C", 0.0, 0.8333, 0.1249], ["C", 0.0, 0.3333, 0.1249], ["Si", 0.1667, 0.6667, 0.1665], ["Si", 0.3333, 0.0, 0.1665], ["Si", 0.1667, 0.1667, 0.1665], ["Si", 0.3333, 0.5, 0.1665], ["Si", 0.5, 0.8333, 0.1665], ["Si", 0.5, 0.3333, 0.1665], ["Si", 0.6667, 0.6667, 0.1665], ["Si", 0.8333, 0.0, 0.1665], ["Si", 0.6667, 0.1667, 0.1665], ["Si", 0.8333, 0.5, 0.1665], ["Si", 0.0, 0.8333, 0.1665], ["Si", 0.0, 0.3333, 0.1665], ["C", 1.0, 0.5, 0.1803], ["C", 0.1667, 0.8333, 0.1803], ["C", 0.0, 0.0, 0.1803], ["C", 0.1667, 0.3333, 0.1803], ["C", 0.3333, 0.6667, 0.1803], ["C", 0.3333, 0.1667, 0.1803], ["C", 0.5, 0.5, 0.1803], ["C", 0.6667, 0.8333, 0.1803], ["C", 0.5, 1.0, 0.1803], ["C", 0.6667, 0.3333, 0.1803], ["C", 0.8333, 0.6667, 0.1803], ["C", 0.8333, 0.1667, 0.1803], ["Si", 1.0, 0.5, 0.222], ["Si", 0.1667, 0.8333, 0.222], ["Si", 0.0, 0.0, 0.222], ["Si", 0.1667, 0.3333, 0.222], ["Si", 0.3333, 0.6667, 0.222], ["Si", 0.3333, 0.1667, 0.222], ["Si", 0.5, 0.5, 0.222], ["Si", 0.6667, 0.8333, 0.222], ["Si", 0.5, 1.0, 0.222], ["Si", 0.6667, 0.3333, 0.222], ["Si", 0.8333, 0.6667, 0.222], ["Si", 0.8333, 0.1667, 0.222], ["C", 0.1667, 0.6667, 0.2359], ["C", 0.3333, 0.0, 0.2359], ["C", 0.1667, 0.1667, 0.2359], ["C", 0.3333, 0.5, 0.2359], ["C", 0.5, 0.8333, 0.2359], ["C", 0.5, 0.3333, 0.2359], ["C", 0.6667, 0.6667, 0.2359], ["C", 0.8333, 0.0, 0.2359], ["C", 0.6667, 0.1667, 0.2359], ["C", 0.8333, 0.5, 0.2359], ["C", 0.0, 0.8333, 0.2359], ["C", 0.0, 0.3333, 0.2359], ["H", 0.1667, 0.6667, 0.2595], ["H", 0.3333, 0.0, 0.2595], ["H", 0.1667, 0.1667, 0.2595], ["H", 0.3333, 0.5, 0.2595], ["H", 0.5, 0.8333, 0.2595], ["H", 0.5, 0.3333, 0.2595], ["H", 0.6667, 0.6667, 0.2595], ["H", 0.8333, 0.0, 0.2595], ["H", 0.6667, 0.1667, 0.2595], ["H", 0.8333, 0.5, 0.2595], ["H", 0.0, 0.8333, 0.2595], ["H", 0.0, 0.3333, 0.2595], ["Si", 0.4939, 0.0256, 0.6773], ["O", 0.5486, 0.6145, 0.7567], ["O", 0.4995, 0.5386, 0.8249], ["O", 0.7435, 0.2799, 0.7883], ["Si", 0.4791, 0.4886, 0.9266], ["O", 0.4857, 0.151, 0.6971], ["O", 0.1515, 0.5325, 0.6888], ["Sn", 0.7623, 0.9642, 0.9322], ["Si", 0.1779, 0.8622, 0.6764], ["O", 0.3356, 0.6528, 0.7384], ["O", 0.0276, 0.0212, 0.9648], ["O", 0.1534, 0.0021, 0.6869], ["O", 0.1615, 0.3598, 0.641], ["O", 0.1571, 0.8341, 0.6415], ["O", 0.5285, 0.0213, 0.7602], ["O", 0.9746, 0.1632, 0.8099], ["Sn", 0.4389, 0.1168, 0.7396], ["O", 0.1974, 0.0249, 0.9134], ["O", 0.9766, 0.1799, 0.6921], ["O", 0.6868, 0.8354, 0.9667], ["O", 0.5599, 0.862, 0.9199], ["O", 0.6738, 0.8427, 0.6402], ["O", 0.3139, 0.1809, 0.6406], ["O", 0.2241, 0.0052, 0.7504], ["O", 0.8182, 0.2643, 0.8546], ["O", 0.4966, 0.9822, 0.9639], ["Sn", 0.9859, 0.9048, 0.7165], ["O", 0.9723, 0.4741, 0.963], ["Sn", 0.9953, 0.5891, 0.8821], ["O", 0.148, 0.8159, 0.8142], ["O", 0.9154, 0.7716, 0.749], ["O", 0.6629, 0.4922, 0.6881], ["O", 0.492, 0.5034, 0.9628], ["Sn", 0.0813, 0.818, 0.7743], ["Sn", 0.9969, 0.54, 0.7154], ["O", 0.8251, 0.8797, 0.6939], ["Si", 0.1353, 0.8931, 0.8436], ["O", 0.5537, 0.0697, 0.8781], ["Sn", 0.2106, 0.1991, 0.937], ["O", 0.5356, 0.3135, 0.8428], ["O", 0.3058, 0.6445, 0.6397], ["Si", 0.3665, 0.2182, 0.8341], ["O", 0.3284, 0.1703, 0.7999], ["Si", 0.6612, 0.9909, 0.7565], ["O", 0.312, 0.8377, 0.9198], ["O", 0.1121, 0.531, 0.909], ["O", 0.1155, 0.3013, 0.9093], ["Si", 0.498, 0.689, 0.7311], ["O", 0.6881, 0.9302, 0.7888], ["O", 0.2611, 0.2789, 0.8446], ["Si", 0.2227, 0.4739, 0.8975], ["Si", 0.7651, 0.4833, 0.663], ["Si", 0.9702, 0.2084, 0.7279], ["O", 0.1604, 0.8011, 0.8704], ["Sn", 0.6798, 0.5202, 0.8311], ["O", 0.2982, 0.0512, 0.8514], ["Sn", 0.2802, 0.4581, 0.8258], ["O", 0.6423, 0.5606, 0.9144], ["O", 0.022, 0.5047, 0.6367], ["O", 0.8441, 0.1581, 0.9616], ["O", 0.0179, 0.9598, 0.7936], ["O", 0.6321, 0.0182, 0.688], ["Si", 0.7218, 0.1103, 0.8723], ["O", 0.6726, 0.3496, 0.6398], ["Sn", 0.9494, 0.3279, 0.9308], ["Sn", 0.1603, 0.183, 0.6664], ["O", 0.2429, 0.3746, 0.7825], ["O", 0.2254, 0.5099, 0.8633], ["Sn", 0.8739, 0.9586, 0.8266], ["O", 0.8111, 0.1257, 0.7433], ["O", 0.3792, 0.5533, 0.9133], ["O", 0.4919, 0.0285, 0.6413], ["O", 0.6126, 0.8592, 0.7343], ["O", 0.3574, 0.6505, 0.8017], ["Sn", 0.154, 0.1593, 0.7806], ["O", 0.8461, 0.6823, 0.9652], ["O", 0.0089, 0.9254, 0.8518], ["O", 0.0506, 0.7465, 0.6984], ["O", 0.6676, 0.3491, 0.9634], ["O", 0.0991, 0.6517, 0.7564], ["O", 0.8343, 0.405, 0.9081], ["O", 0.1497, 0.8322, 0.9646], ["O", 0.8294, 0.1661, 0.6396], ["Sn", 0.1984, 0.5387, 0.7687], ["O", 0.0859, 0.4668, 0.8092], ["Sn", 0.022, 0.8617, 0.9369], ["O", 0.7435, 0.9888, 0.8549], ["Sn", 0.5715, 0.7078, 0.795], ["O", 0.3334, 0.8859, 0.6862], ["O", 0.1607, 0.3245, 0.9641], ["Sn", 0.775, 0.5137, 0.9361], ["O", 0.3534, 0.6969, 0.9634], ["O", 0.9956, 0.0331, 0.6411], ["O", 0.2948, 0.3177, 0.6957], ["O", 0.9464, 0.6802, 0.9143], ["O", 0.7389, 0.5223, 0.7904], ["Si", 0.7156, 0.3939, 0.7677], ["Sn", 0.3487, 0.9866, 0.8911], ["O", 0.8711, 0.4487, 0.6813], ["Sn", 0.8924, 0.295, 0.8142], ["O", 0.7444, 0.7465, 0.8209], ["Si", 0.4315, 0.8397, 0.9418], ["O", 0.8234, 0.4533, 0.7407], ["O", 0.9018, 0.9239, 0.9143], ["O", 0.547, 0.3085, 0.7566], ["O", 0.0555, 0.1237, 0.7404], ["O", 0.83, 0.632, 0.6418], ["O", 0.4843, 0.5034, 0.6387], ["O", 0.3925, 0.3225, 0.9157], ["O", 0.3307, 0.1665, 0.966], ["Si", 0.1575, 0.5135, 0.6546], ["O", 0.0439, 0.3784, 0.7385], ["Sn", 0.4783, 0.4736, 0.6807], ["Sn", 0.7894, 0.0061, 0.6678], ["O", 0.8046, 0.1387, 0.9055], ["O", 0.5049, 0.6493, 0.6976], ["O", 0.8685, 0.5641, 0.8489]]}, "structure_after_r2scan": {"lattice_angstrom": [[9.228, 5.328, 0.0], [-9.228, 5.328, 0.0], [0.0, 0.0, 45.368]], "sites_fractional": [["Si", 0.0016, 0.4999, 0.6014], ["Si", 0.1649, 0.8334, 0.6046], ["Si", 0.9963, 0.0028, 0.6042], ["Si", 0.1648, 0.3366, 0.6025], ["Si", 0.3307, 0.6653, 0.6036], ["Si", 0.3308, 0.1692, 0.6046], ["Si", 0.4973, 0.4989, 0.6032], ["Si", 0.6668, 0.8321, 0.6045], ["Si", 0.4988, 0.0039, 0.6054], ["Si", 0.6667, 0.3334, 0.6036], ["Si", 0.8306, 0.6588, 0.6059], ["Si", 0.8307, 0.1646, 0.6042], ["C", 0.1671, 0.6702, 0.5894], ["C", 0.3311, 0.0011, 0.5913], ["C", 0.1643, 0.1683, 0.5905], ["C", 0.3317, 0.5004, 0.5893], ["C", 0.4984, 0.8344, 0.5919], ["C", 0.4989, 0.3324, 0.5903], ["C", 0.6669, 0.6649, 0.5909], ["C", 0.8313, 0.999, 0.5897], ["C", 0.6649, 0.1663, 0.5905], ["C", 0.8337, 0.4986, 0.5895], ["C", 0.9964, 0.8326, 0.5924], ["C", 0.9975, 0.3311, 0.5892], ["Si", 0.1672, 0.668, 0.5483], ["Si", 0.3331, 0.0002, 0.5491], ["Si", 0.1661, 0.1671, 0.5486], ["Si", 0.3329, 0.5, 0.5481], ["Si", 0.4995, 0.8337, 0.5493], ["Si", 0.4997, 0.3328, 0.5487], ["Si", 0.6673, 0.6664, 0.5491], ["Si", 0.833, 0.9997, 0.5486], ["Si", 0.6662, 0.1664, 0.5489], ["Si", 0.8332, 0.4998, 0.5484], ["Si", 0.9986, 0.8327, 0.5494], ["Si", 0.9992, 0.3322, 0.5481], ["C", 0.1667, 0.5, 0.5348], ["C", 0.3333, 0.8333, 0.5348], ["C", 0.1667, 1.0, 0.5348], ["C", 0.3333, 0.3333, 0.5348], ["C", 0.5, 0.6667, 0.5348], ["C", 0.5, 0.1667, 0.5348], ["C", 0.6667, 0.5, 0.5348], ["C", 0.8333, 0.8333, 0.5348], ["C", 0.6667, 1.0, 0.5348], ["C", 0.8333, 0.3333, 0.5348], ["C", 0.0, 0.6667, 0.5348], ["C", 0.0, 0.1667, 0.5348], ["Si", 0.1667, 0.5, 0.4931], ["Si", 0.3333, 0.8333, 0.4931], ["Si", 0.1667, 1.0, 0.4931], ["Si", 0.3333, 0.3333, 0.4931], ["Si", 0.5, 0.6667, 0.4931], ["Si", 0.5, 0.1667, 0.4931], ["Si", 0.6667, 0.5, 0.4931], ["Si", 0.8333, 0.8333, 0.4931], ["Si", 0.6667, 1.0, 0.4931], ["Si", 0.8333, 0.3333, 0.4931], ["Si", 0.0, 0.6667, 0.4931], ["Si", 0.0, 0.1667, 0.4931], ["C", 0.1667, 0.6667, 0.4791], ["C", 0.3333, 0.0, 0.4791], ["C", 0.1667, 0.1667, 0.4791], ["C", 0.3333, 0.5, 0.4791], ["C", 0.5, 0.8333, 0.4791], ["C", 0.5, 0.3333, 0.4791], ["C", 0.6667, 0.6667, 0.4791], ["C", 0.8333, 0.0, 0.4791], ["C", 0.6667, 0.1667, 0.4791], ["C", 0.8333, 0.5, 0.4791], ["C", 0.0, 0.8333, 0.4791], ["C", 0.0, 0.3333, 0.4791], ["Si", 0.1667, 0.6667, 0.4375], ["Si", 0.3333, 0.0, 0.4375], ["Si", 0.1667, 0.1667, 0.4375], ["Si", 0.3333, 0.5, 0.4375], ["Si", 0.5, 0.8333, 0.4375], ["Si", 0.5, 0.3333, 0.4375], ["Si", 0.6667, 0.6667, 0.4375], ["Si", 0.8333, 0.0, 0.4375], ["Si", 0.6667, 0.1667, 0.4375], ["Si", 0.8333, 0.5, 0.4375], ["Si", 0.0, 0.8333, 0.4375], ["Si", 0.0, 0.3333, 0.4375], ["C", 1.0, 0.5, 0.4238], ["C", 0.1667, 0.8333, 0.4238], ["C", 0.0, 0.0, 0.4238], ["C", 0.1667, 0.3333, 0.4238], ["C", 0.3333, 0.6667, 0.4238], ["C", 0.3333, 0.1667, 0.4238], ["C", 0.5, 0.5, 0.4238], ["C", 0.6667, 0.8333, 0.4238], ["C", 0.5, 1.0, 0.4238], ["C", 0.6667, 0.3333, 0.4238], ["C", 0.8333, 0.6667, 0.4238], ["C", 0.8333, 0.1667, 0.4238], ["Si", 1.0, 0.5, 0.3821], ["Si", 0.1667, 0.8333, 0.3821], ["Si", 0.0, 0.0, 0.3821], ["Si", 0.1667, 0.3333, 0.3821], ["Si", 0.3333, 0.6667, 0.3821], ["Si", 0.3333, 0.1667, 0.3821], ["Si", 0.5, 0.5, 0.3821], ["Si", 0.6667, 0.8333, 0.3821], ["Si", 0.5, 1.0, 0.3821], ["Si", 0.6667, 0.3333, 0.3821], ["Si", 0.8333, 0.6667, 0.3821], ["Si", 0.8333, 0.1667, 0.3821], ["C", 0.1667, 0.6667, 0.3682], ["C", 0.3333, 0.0, 0.3682], ["C", 0.1667, 0.1667, 0.3682], ["C", 0.3333, 0.5, 0.3682], ["C", 0.5, 0.8333, 0.3682], ["C", 0.5, 0.3333, 0.3682], ["C", 0.6667, 0.6667, 0.3682], ["C", 0.8333, 0.0, 0.3682], ["C", 0.6667, 0.1667, 0.3682], ["C", 0.8333, 0.5, 0.3682], ["C", 0.0, 0.8333, 0.3682], ["C", 0.0, 0.3333, 0.3682], ["H", 0.1667, 0.6667, 0.3446], ["H", 0.3333, 0.0, 0.3446], ["H", 0.1667, 0.1667, 0.3446], ["H", 0.3333, 0.5, 0.3446], ["H", 0.5, 0.8333, 0.3446], ["H", 0.5, 0.3333, 0.3446], ["H", 0.6667, 0.6667, 0.3446], ["H", 0.8333, 0.0, 0.3446], ["H", 0.6667, 0.1667, 0.3446], ["H", 0.8333, 0.5, 0.3446], ["H", 0.0, 0.8333, 0.3446], ["H", 0.0, 0.3333, 0.3446], ["Si", 0.9975, 0.4963, 0.9992], ["Si", 0.1651, 0.8329, 0.9999], ["Si", 0.0069, 0.0046, 0.0009], ["Si", 0.1661, 0.332, 0.9997], ["Si", 0.3378, 0.6703, 0.9994], ["Si", 0.3351, 0.1656, 0.0013], ["Si", 0.4994, 0.4981, 0.9988], ["Si", 0.6712, 0.8325, 0.0018], ["Si", 0.4998, 0.9961, 0.9999], ["Si", 0.6662, 0.3341, 0.9995], ["Si", 0.8355, 0.6689, 0.0014], ["Si", 0.8348, 0.1639, 0.9993], ["C", 0.1666, 0.6646, 0.0125], ["C", 0.3344, 0.9977, 0.0139], ["C", 0.1697, 0.1696, 0.0147], ["C", 0.3334, 0.5003, 0.0124], ["C", 0.5032, 0.8331, 0.0146], ["C", 0.5012, 0.3339, 0.0139], ["C", 0.6658, 0.6629, 0.0141], ["C", 0.8377, 0.0018, 0.0141], ["C", 0.6677, 0.1659, 0.0122], ["C", 0.8343, 0.5003, 0.0138], ["C", 0.0008, 0.8356, 0.0145], ["C", 0.9996, 0.3317, 0.0131], ["Si", 0.1665, 0.666, 0.0549], ["Si", 0.3335, 0.9992, 0.0554], ["Si", 0.167, 0.1673, 0.0558], ["Si", 0.3333, 0.5, 0.0549], ["Si", 0.5001, 0.8331, 0.0557], ["Si", 0.5004, 0.3339, 0.0554], ["Si", 0.6659, 0.6651, 0.0556], ["Si", 0.8344, 0.0008, 0.0557], ["Si", 0.6668, 0.1664, 0.0549], ["Si", 0.8334, 0.5, 0.0554], ["Si", 0.0001, 0.834, 0.0558], ["Si", 0.9998, 0.3329, 0.0552], ["C", 0.1667, 0.5, 0.0693], ["C", 0.3333, 0.8333, 0.0693], ["C", 0.1667, 1.0, 0.0693], ["C", 0.3333, 0.3333, 0.0693], ["C", 0.5, 0.6667, 0.0693], ["C", 0.5, 0.1667, 0.0693], ["C", 0.6667, 0.5, 0.0693], ["C", 0.8333, 0.8333, 0.0693], ["C", 0.6667, 1.0, 0.0693], ["C", 0.8333, 0.3333, 0.0693], ["C", 0.0, 0.6667, 0.0693], ["C", 0.0, 0.1667, 0.0693], ["Si", 0.1667, 0.5, 0.111], ["Si", 0.3333, 0.8333, 0.111], ["Si", 0.1667, 1.0, 0.111], ["Si", 0.3333, 0.3333, 0.111], ["Si", 0.5, 0.6667, 0.111], ["Si", 0.5, 0.1667, 0.111], ["Si", 0.6667, 0.5, 0.111], ["Si", 0.8333, 0.8333, 0.111], ["Si", 0.6667, 1.0, 0.111], ["Si", 0.8333, 0.3333, 0.111], ["Si", 0.0, 0.6667, 0.111], ["Si", 0.0, 0.1667, 0.111], ["C", 0.1667, 0.6667, 0.1249], ["C", 0.3333, 0.0, 0.1249], ["C", 0.1667, 0.1667, 0.1249], ["C", 0.3333, 0.5, 0.1249], ["C", 0.5, 0.8333, 0.1249], ["C", 0.5, 0.3333, 0.1249], ["C", 0.6667, 0.6667, 0.1249], ["C", 0.8333, 0.0, 0.1249], ["C", 0.6667, 0.1667, 0.1249], ["C", 0.8333, 0.5, 0.1249], ["C", 0.0, 0.8333, 0.1249], ["C", 0.0, 0.3333, 0.1249], ["Si", 0.1667, 0.6667, 0.1665], ["Si", 0.3333, 0.0, 0.1665], ["Si", 0.1667, 0.1667, 0.1665], ["Si", 0.3333, 0.5, 0.1665], ["Si", 0.5, 0.8333, 0.1665], ["Si", 0.5, 0.3333, 0.1665], ["Si", 0.6667, 0.6667, 0.1665], ["Si", 0.8333, 0.0, 0.1665], ["Si", 0.6667, 0.1667, 0.1665], ["Si", 0.8333, 0.5, 0.1665], ["Si", 0.0, 0.8333, 0.1665], ["Si", 0.0, 0.3333, 0.1665], ["C", 1.0, 0.5, 0.1803], ["C", 0.1667, 0.8333, 0.1803], ["C", 0.0, 0.0, 0.1803], ["C", 0.1667, 0.3333, 0.1803], ["C", 0.3333, 0.6667, 0.1803], ["C", 0.3333, 0.1667, 0.1803], ["C", 0.5, 0.5, 0.1803], ["C", 0.6667, 0.8333, 0.1803], ["C", 0.5, 1.0, 0.1803], ["C", 0.6667, 0.3333, 0.1803], ["C", 0.8333, 0.6667, 0.1803], ["C", 0.8333, 0.1667, 0.1803], ["Si", 1.0, 0.5, 0.222], ["Si", 0.1667, 0.8333, 0.222], ["Si", 0.0, 0.0, 0.222], ["Si", 0.1667, 0.3333, 0.222], ["Si", 0.3333, 0.6667, 0.222], ["Si", 0.3333, 0.1667, 0.222], ["Si", 0.5, 0.5, 0.222], ["Si", 0.6667, 0.8333, 0.222], ["Si", 0.5, 1.0, 0.222], ["Si", 0.6667, 0.3333, 0.222], ["Si", 0.8333, 0.6667, 0.222], ["Si", 0.8333, 0.1667, 0.222], ["C", 0.1667, 0.6667, 0.2359], ["C", 0.3333, 0.0, 0.2359], ["C", 0.1667, 0.1667, 0.2359], ["C", 0.3333, 0.5, 0.2359], ["C", 0.5, 0.8333, 0.2359], ["C", 0.5, 0.3333, 0.2359], ["C", 0.6667, 0.6667, 0.2359], ["C", 0.8333, 0.0, 0.2359], ["C", 0.6667, 0.1667, 0.2359], ["C", 0.8333, 0.5, 0.2359], ["C", 0.0, 0.8333, 0.2359], ["C", 0.0, 0.3333, 0.2359], ["H", 0.1667, 0.6667, 0.2595], ["H", 0.3333, 0.0, 0.2595], ["H", 0.1667, 0.1667, 0.2595], ["H", 0.3333, 0.5, 0.2595], ["H", 0.5, 0.8333, 0.2595], ["H", 0.5, 0.3333, 0.2595], ["H", 0.6667, 0.6667, 0.2595], ["H", 0.8333, 0.0, 0.2595], ["H", 0.6667, 0.1667, 0.2595], ["H", 0.8333, 0.5, 0.2595], ["H", 0.0, 0.8333, 0.2595], ["H", 0.0, 0.3333, 0.2595], ["Si", 0.4994, 0.0128, 0.677], ["O", 0.5577, 0.5939, 0.7551], ["O", 0.5081, 0.5126, 0.8229], ["O", 0.7554, 0.2592, 0.7882], ["Si", 0.4892, 0.4749, 0.9268], ["O", 0.493, 0.137, 0.6979], ["O", 0.1534, 0.5195, 0.6887], ["Sn", 0.7656, 0.9577, 0.9327], ["Si", 0.1839, 0.8544, 0.6757], ["O", 0.3469, 0.6406, 0.7389], ["O", 0.0271, 0.0172, 0.9638], ["O", 0.1575, 0.9921, 0.6867], ["O", 0.1633, 0.3532, 0.641], ["O", 0.1605, 0.8298, 0.641], ["O", 0.5399, 0.002, 0.7605], ["O", 0.9817, 0.1439, 0.8094], ["Sn", 0.449, 0.0969, 0.7401], ["O", 0.1984, 0.0144, 0.9129], ["O", 0.982, 0.166, 0.6921], ["O", 0.6877, 0.8297, 0.9668], ["O", 0.5633, 0.8561, 0.9199], ["O", 0.6752, 0.8346, 0.6398], ["O", 0.318, 0.1763, 0.6404], ["O", 0.2354, 0.9847, 0.7504], ["O", 0.8269, 0.2529, 0.8547], ["O", 0.4981, 0.977, 0.9639], ["Sn", 0.9868, 0.8843, 0.715], ["O", 0.9722, 0.4724, 0.9628], ["Sn", 0.0041, 0.5776, 0.8833], ["O", 0.1564, 0.8003, 0.8134], ["O", 0.9226, 0.7513, 0.7477], ["O", 0.6633, 0.48, 0.6881], ["O", 0.4932, 0.4944, 0.9626], ["Sn", 0.0884, 0.8002, 0.7735], ["Sn", 0.0016, 0.527, 0.7147], ["O", 0.8286, 0.867, 0.693], ["Si", 0.1434, 0.8753, 0.8432], ["O", 0.5607, 0.0579, 0.8779], ["Sn", 0.2133, 0.1901, 0.9368], ["O", 0.5437, 0.2925, 0.8416], ["O", 0.3064, 0.6393, 0.6396], ["Si", 0.3737, 0.1987, 0.8335], ["O", 0.3299, 0.1461, 0.7997], ["Si", 0.6732, 0.9725, 0.7568], ["O", 0.3155, 0.829, 0.9198], ["O", 0.128, 0.5225, 0.9085], ["O", 0.1252, 0.2905, 0.9083], ["Si", 0.5071, 0.6731, 0.7304], ["O", 0.6985, 0.9076, 0.7888], ["O", 0.2694, 0.2607, 0.8439], ["Si", 0.236, 0.4629, 0.8967], ["Si", 0.7671, 0.4768, 0.6626], ["Si", 0.9802, 0.1919, 0.7278], ["O", 0.1676, 0.7843, 0.87], ["Sn", 0.6901, 0.5004, 0.8314], ["O", 0.3063, 0.0338, 0.8512], ["Sn", 0.2904, 0.4401, 0.8251], ["O", 0.6515, 0.539, 0.9147], ["O", 0.0249, 0.5003, 0.6368], ["O", 0.8438, 0.1537, 0.9617], ["O", 0.0178, 0.9377, 0.792], ["O", 0.6354, 0.0017, 0.6879], ["Si", 0.7301, 0.0982, 0.8725], ["O", 0.6741, 0.3441, 0.6395], ["Sn", 0.9687, 0.3234, 0.9327], ["Sn", 0.1632, 0.1738, 0.6657], ["O", 0.2505, 0.3542, 0.7818], ["O", 0.2384, 0.4948, 0.8623], ["Sn", 0.8776, 0.9389, 0.8261], ["O", 0.8228, 0.1072, 0.7439], ["O", 0.3931, 0.542, 0.9121], ["O", 0.4968, 0.022, 0.6413], ["O", 0.625, 0.8418, 0.7344], ["O", 0.3688, 0.6302, 0.8008], ["Sn", 0.1576, 0.1386, 0.7804], ["O", 0.8484, 0.6768, 0.9649], ["O", 0.0186, 0.9109, 0.8504], ["O", 0.0565, 0.7354, 0.6976], ["O", 0.6665, 0.3402, 0.9636], ["O", 0.1069, 0.634, 0.7557], ["O", 0.8502, 0.3953, 0.909], ["O", 0.1525, 0.8295, 0.9645], ["O", 0.8314, 0.1598, 0.6397], ["Sn", 0.2056, 0.5185, 0.7678], ["O", 0.0959, 0.449, 0.8085], ["Sn", 0.0206, 0.8523, 0.9372], ["O", 0.7516, 0.9783, 0.854], ["Sn", 0.5811, 0.6838, 0.7938], ["O", 0.3375, 0.8742, 0.6856], ["O", 0.1514, 0.3188, 0.9629], ["Sn", 0.7899, 0.5031, 0.9377], ["O", 0.3553, 0.6904, 0.9633], ["O", 0.9962, 0.0256, 0.641], ["O", 0.2975, 0.3072, 0.6952], ["O", 0.9554, 0.6714, 0.9146], ["O", 0.753, 0.5032, 0.7908], ["Si", 0.726, 0.3733, 0.7682], ["Sn", 0.3552, 0.9795, 0.8919], ["O", 0.8727, 0.4421, 0.6812], ["Sn", 0.9033, 0.2779, 0.8148], ["O", 0.7505, 0.7258, 0.8211], ["Si", 0.4358, 0.8338, 0.9423], ["O", 0.8313, 0.4306, 0.7407], ["O", 0.8937, 0.9025, 0.9141], ["O", 0.5567, 0.2872, 0.7579], ["O", 0.0664, 0.1071, 0.7398], ["O", 0.8301, 0.6261, 0.6418], ["O", 0.485, 0.4988, 0.6383], ["O", 0.3971, 0.3087, 0.9157], ["O", 0.3318, 0.1626, 0.9661], ["Si", 0.1601, 0.506, 0.6541], ["O", 0.0544, 0.3614, 0.7383], ["Sn", 0.4797, 0.4602, 0.6794], ["Sn", 0.795, 0.9965, 0.6667], ["O", 0.8162, 0.1292, 0.9051], ["O", 0.5085, 0.6362, 0.6967], ["O", 0.8791, 0.5509, 0.8495]]}, "definitions": "The barrier for holes is the channel's valence edge less the insulator's, and that for electrons is the insulator's conduction edge less the channel's. By our own rule, the glass's valence edge passes over one filled level for every 20 anions, which in oxides usually puts it 0.2 to 0.7 eV under the highest, and with nitrogen can put it further. Its conduction edge passes over up to as many empty levels that are spread over fewer than ten atoms.", "run_times": ["r²SCAN and HSE06 on the channel's crystal (8 atoms): 8 s on 16 vCPUs (Intel Xeon).", "melt, quench and vibrations of the glass with PET-MAD, 6 runs (111 atoms): 2,092 to 2,720 s each on 4 vCPUs (AMD EPYC).", "r²SCAN relaxation of the glass in the DFT code, 6 runs (111 atoms): 182 to 500 s each on 16 vCPUs (AMD EPYC, Intel Xeon).", "levels of the glass in the DFT code, once with HSE06 and twice with dielectric-dependent PBE0, 6 runs (111 atoms): 338 to 710 s each on 16 vCPUs (AMD EPYC, Intel Xeon).", "melt and quench of the insulator on the channel with PET-MAD, 10 runs (285 atoms): 977 to 1,738 s each on 16 vCPUs (AMD EPYC, Intel Xeon).", "r²SCAN relaxation of the stack in the DFT code, 10 runs (381 atoms): 234 to 699 s each on 16 vCPUs (Intel Xeon)."]}